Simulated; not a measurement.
{"formula": "LiFeInF6", "space_group": "P4_2nm", "property": "magnetic ordering temperature, exchange couplings and magnons", "method": {"name": "r²SCAN+U (U = 2.5 eV on Fe) fit to collinear orders' energies, with a classical Monte Carlo", "program": "The DFT code and UppASD 6.0.2", "known_error": "On oxides and fluorides with a U it was mostly too low, and came within a quarter of the measured ordering temperature for 7 of 9 in our first test but only 1 of 11 in a second, where it gave 0.1 to 2 times the measured one, and it was far too high for a ferromagnetic iodide."}, "notes": ["These values belong to the calculated collinear order, which may well not be the real one, and another order would have others.", "The couplings are from the energies of collinear orders, with the relaxed crystal held. 12 runs were made, in cells of up to 36 atoms. The k-meshes have 24 to 75 points.", "The model leaves out anisotropy, which can hold a collinear order against a small gain.", "The Curie–Weiss temperature is much rougher than an ordering temperature, and can have the wrong sign where couplings compete.", "A coupling's neighbours are the number of such pairs that an atom of its first site has, on average.", "With the same couplings, quantum spins S would have mean-field and Curie–Weiss temperatures (S + 1)/S times as large as these classical ones.", "With a U the couplings and magnons may still be too strong. Classical spins order too low, which can hide that in the temperature.", "The remaining notes are on the crystal's structure and ground state.", "In our tests on five chlorides and bromides, the gap in r²SCAN with a U was up to 1.5 eV too narrow. We have tested no fluoride, whose gap may be several eV too narrow.", "r²SCAN+U can choose the wrong magnetic order, or give one to a crystal that really has none."], "caution": "Some of these results are doubtful; see the notes after them.", "structure": {"cell": {"a": 4.762, "c": 9.668}, "sites": [["Li", "2a", 0, 0, 0], ["Fe", "2a", 0, 0, 0.3302], ["In", "2a", 0, 0, 0.6626], ["F", "4c", 0.1934, 0.1934, 0.1602], ["F", "4c", 0.2006, 0.2006, 0.498], ["F", "4c", 0.1997, 0.1997, 0.8291]], "relaxed_in": "r²SCAN+U (U = 2.5 eV on Fe)", "starting_structure": "a calculated one from the Alexandria database"}, "values": {"neel_temperature_K": null, "mean_field_temperature_K": null, "curie_weiss_temperature_K": -1.1, "model_keeps_the_order": false, "magnon_bandwidth_meV": null, "mean_spins_with_what_they_induce_μB": {"Fe": 4.0}, "chief_couplings": [{"pair": "Fe–Fe", "distance_Å": 4.76, "neighbours": 4, "spins": "half opposed", "J_meV": -0.04}, {"pair": "Fe–Fe", "distance_Å": 5.89, "neighbours": 4, "spins": "half opposed", "J_meV": 0.04}, {"pair": "Fe–Fe", "distance_Å": 5.89, "neighbours": 4, "spins": "half opposed", "J_meV": 0.03}, {"pair": "Fe–Fe", "distance_Å": 6.74, "neighbours": 2, "spins": "opposed", "J_meV": -0.2}]}, "ground_state": {"method": "r²SCAN+U", "program": "dft", "energy_above_hull_meV_per_atom": 10, "magnetic_order": "antiferromagnetic", "kind_of_order_is_decided_in_this_method": false}, "notes_on_the_results": {"notes": ["They are fitted to E = −Σ J e·e over pairs of unit vectors, so a positive J favours parallel spins. There are 4 couplings, out to 6.7 Å, which take in those of longer bonds. The fit has no separate term for one bond within that reach, at 6.74 Å, so its coupling is either missing or taken in by others. The fit misses the energies by 0.00 meV per spin, where those energies span 0.61 meV per spin.", "All of one atom's couplings add up to: Fe +0.40 meV. In such a sum each counts as positive where it favours this order. In the model, parallel spins lie 0.34 meV per spin above this order, with the structure held.", "Cooled in UppASD, the model ends in a spiral or canted state, 0.01 meV per spin below this order. That gain is 5.7% of the cooled state's energy. In that state the Fe–Fe pairs at 5.89 Å that are opposed in this order have a mean cosine of +0.14, and the Fe–Fe pairs at 5.89 Å that are parallel in this order have a mean cosine of +0.14.", "In a classical Monte Carlo (UppASD) the cooled state orders at 0.35 K, against 1.6 K in mean field. Since that state isn't the collinear order that was calculated, neither of its temperatures is given as a value. Many other orders have almost the same energy, and the order in which the simulated sample began may only be frozen in, so the Monte Carlo's figure is an upper bound.", "The remaining notes are on the crystal's structure and ground state.", "The magnetic order is undecided, since the lowest states are too close to rank with confidence.", "The gap depends on the order: in r²SCAN+U and on the same k-points, another state, with a net moment of 4.0 μB per formula unit, has a gap that is 0.12 eV narrower."]}, "run_times": {"this_property": ["r²SCAN+U single point, 4 runs (36 atoms, spin-polarised): from 8 s (32 k-points) to 81 s (24 k-points) on 16 vCPUs, summing to 2.1 min.", "r²SCAN+U single point, 8 runs (spin-polarised): from 29 s (18 atoms, 75 k-points) to 81 s (36 atoms, 36 k-points) on 4 vCPUs (Intel Xeon), summing to 6.6 min.", "UppASD, classical Heisenberg Monte Carlo temperature scan with the model's ground state (4 spins and 28 couplings per cell, supercells of some thousands of spins): 43 s on 16 vCPUs (AMD EPYC).", "Together these used 71 vCPU-minutes."]}}